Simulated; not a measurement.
{"step": "Si3H8* → SiH3SiHSiH3* + H*", "face": "ScSi(010)", "about": "Part of a network of reactions for the thermal atomic layer deposition of ScSi on itself. The slab was cut from the crystal at rev-vdW-DF2's lattice (a = 3.975, b = 9.870, c = 3.658 Å), and is 7.6 Å thick, with its lowest 50% of atoms held and Sc and Si outermost. In rev-vdW-DF2 it had the lowest surface energy of 26 endings of 9 low-index faces that aren't polar, each in its smallest cell, at chemical potentials midway between those of the film's equilibria with its two neighbouring solids. In rev-vdW-DF2's tests of this slab with Cl, CO and an adatom, a finer k-mesh than the energies' moved an energy of adsorption by up to 0.01 eV (0.6%), a wider cell (where the site was the same) by 0.007 eV (0.3%), and more held layers by 0.02 eV (1.1%), where the percentages are of those energies' mean size. Its low work function can bring the program's warning of density in the vacuum, but 7.5 Å more vacuum moved the energies of HN(CH₃)₂, CH₃ and Br by at most 0.001 eV (0.1% of their binding).", "method": "Plane-wave PAW DFT in our DFT code. rev-vdW-DF2 made the structures and vibrations, from starts that learned potentials proposed, and r²SCAN+rVV10, optB88-vdW and RPBE are single points on those structures. optB88-vdW is close kin to rev-vdW-DF2, so their agreement shows little, and RPBE has no dispersion, so it binds large fragments too weakly. A star marks what is adsorbed. Each fragment is alone in its cell on a clean face, where a film that grows is crowded and rough. Energies are electronic, with no zero-point energy unless they say so. The slab is Sc32Si32, with its lowest 32 atoms held, in a cell of 1.16 nm² by 25 Å, with a dipole correction. Its k-mesh is 2×2 shifted for structures and 3×3 for energies, which are extrapolated from a Gaussian smearing of 0.2 eV. Each energy had a search for lower electronic states. rev-vdW-DF2's also tested for a magnet, and the other methods have spin only where it found one. Wavenumbers are with the slab held still, so by the reduced mass the stretch of a bond to one of its atoms is too low, by up to about half where that atom is much the lighter. Reactants and products are each at their lowest found, and apart, from runs that aren't among those timed here. For a metal complex that any cycle doses, a whole silane, H2, O2, O3 and N2O, that is only among the forms in which it lands from the gas. Free molecules and solids were relaxed in rev-vdW-DF2 too, in cells and meshes of their own, and each method has one cutoff for them and the slab. Atoms count as bonded within 1.22 times the sum of their covalent radii plus 0.1 Å, and hollows of different stacking aren't told apart.", "search": "The learned potential PET-MAD began 18 scans and 40 guesses with the bonds half made, and refined the lowest, which it also tried at 24 other places. Another learned potential climbed from 32 copies of the lowest tops. DFT tried 3 of the lowest paths, and a lower one may exist. Moves between sites and conformers are taken to be faster than the step. One calculator jumped between all these structures, which is the likely cause of any warning on its trajectory's energy.", "known_errors": ["Against 15 barriers of small molecules on Ru, Rh, Ir and NiAl, derived from measurements (three are those of functionals that match molecular beams, one of them RPBE), the mean absolute error was 0.41 eV (46% of the mean size) in rev-vdW-DF2, 0.50 (55%) in r²SCAN+rVV10, 0.35 (39%) in optB88-vdW and 0.16 (18%) in RPBE. On average rev-vdW-DF2 put the 7 from the gas 0.56 eV (77%) too low, the 5 splittings on the surface 0.29 eV (31%) too low and the 3 recombinations 0.28 eV (22%) too high. In rev-vdW-DF2, 29 differences between them of over 0.2 eV (0.87 on average) were 58% off, and 86% had the right sign. So rev-vdW-DF2 missed our pass mark (0.2 eV and 25%, with differences under 50% off and 85% right in sign). RPBE met it. Trends between faces are barely tested. No measured case had a halogen, a precursor or a large ligand, or was on Mo or a silicide.", "A random 162 steps were searched again on PET-MAD alone, about three times as hard and from another seed. In rev-vdW-DF2 its top was over 0.1 eV lower (about 14% of a typical barrier) in 24, and that much higher in 11. Only 10 of the lower ones were converged saddles that lead to the products, and those were at most 0.5 eV lower.", "As a test of the program alone, VASP made r²SCAN+rVV10 single points on the same structures for 1099 steps of smaller fragments without spin. Its barriers differed from our DFT code's by a mean 0.004 eV (0.6% of their mean size), and by at most 0.03."], "outcome": "The top is a saddle that was converged on DFT's forces, with a negative curvature along its mode. DFT relaxations from its two sides gave the structures before and after it. Those could stop at 0.05 eV/Å, so either may be a shelf and no true minimum.", "top_above_the_reactants_eV": {"rev-vdW-DF2": 0.49, "r²SCAN+rVV10": 0.55, "optB88-vdW": 0.41, "RPBE": 0.16, "range": "0.39 eV, 97% of their mean size (0.14 eV without RPBE)"}, "top_above_the_free_molecule_eV": {"rev-vdW-DF2": -1.78, "r²SCAN+rVV10": -1.82, "optB88-vdW": -1.81, "RPBE": -0.79, "range": "1.03 eV, 66% of their mean size (0.04 eV without RPBE)", "signs": "agree"}, "reaction_energy_eV": {"rev-vdW-DF2": -0.12, "r²SCAN+rVV10": -0.12, "optB88-vdW": -0.24, "RPBE": -0.34, "range": "0.22 eV, 107% of their mean size (0.12 eV without RPBE)", "signs": "agree"}, "rates": {"about": "By transition-state theory, at kT/h over the highest in free energy of the top and the two sides, with no tunnelling, diffusion or count of equivalent paths. Where two fragments meet, a constant is per site, and is to be multiplied by both coverages. The adsorbate's atoms vibrate harmonically on a rigid slab, with imaginary modes and those under 50 cm⁻¹ raised to that, which understates the entropy of what is loosely bound.", "°C": [200, 300, 400], "forward": {"rev-vdW-DF2_zero_point_change_to_the_top_eV": -0.04, "rev-vdW-DF2_prefactor_over_the_top_at_300_°C_per_s": "3.7e+14", "log10_rate_constant_per_s": {"rev-vdW-DF2": [9.6, 10.6, 11.3], "r²SCAN+rVV10": [9.0, 10.1, 10.9], "optB88-vdW": [10.5, 11.3, 11.9], "RPBE": [13.0, 13.1, 13.1], "range": [4.0, 3.0, 2.2], "range_without_RPBE": [1.5, 1.2, 1.0]}}, "backward": {"rev-vdW-DF2_zero_point_change_to_the_top_eV": -0.04, "rev-vdW-DF2_prefactor_over_the_top_at_300_°C_per_s": "2.0e+13", "log10_rate_constant_per_s": {"rev-vdW-DF2": [7.2, 8.3, 9.1], "r²SCAN+rVV10": [6.5, 7.8, 8.6], "optB88-vdW": [6.8, 8.0, 8.8], "RPBE": [8.2, 8.8, 9.3], "range": [1.7, 1.0, 0.7], "range_without_RPBE": [0.7, 0.5, 0.5]}}, "from_the_gas": {"about": "Of an ideal gas that is trapped at every collision, and then either leaves or takes this step, on 15 sites a nm².", "collisions_per_site_and_s_at_10_Pa": [8400.0, 7600.0, 7000.0], "log10_chance_per_collision": {"rev-vdW-DF2": [0.0, 0.0, 0.0], "r²SCAN+rVV10": [0.0, 0.0, 0.0], "optB88-vdW": [0.0, 0.0, 0.0], "RPBE": [0.0, 0.0, -0.1], "range": [0.0, 0.0, 0.1], "range_without_RPBE": [0.0, 0.0, 0.0]}}}, "in_rev-vdW-DF2": {"apart": {"Si3H8*": "Si to 2 Sc (×3); H to 1 Sc (×4)", "H*": "H to 2 Sc", "SiH3SiHSiH3*": "Si to 1 Sc; H to 1 Sc (×3); Si to 2 Sc (×2)"}, "along_the_path": {"before": {"eV_against_the_top_on_the_structures_mesh": -0.17, "parting_Si5–H7_Å": 1.73, "bonded": "Si to 2 Sc; H to 1 Sc (×4)"}, "top": {"eV_against_the_top_on_the_structures_mesh": 0.0, "parting_Si5–H7_Å": 2.05, "bonded": "Si to 2 Sc; H to 1 Sc (×4); Si to 1 Sc"}, "after": {"eV_against_the_top_on_the_structures_mesh": -0.13, "parting_Si5–H7_Å": 2.76, "bonded": "Si to 2 Sc; H to 1 Sc (×3); H to 2 Sc; Si to 1 Sc"}}, "at_the_top": {"bonds_to_the_slab_Å": {"Si5–Sc(s)": [2.75, 2.79], "H6–Sc(s)": [2.11], "H7–Sc(s)": [2.0], "Si8–Sc(s)": [3.19], "H9–Sc(s)": [2.13], "H10–Sc(s)": [2.2]}, "own_bonds_Å": {"Si1–H2": 1.5, "Si1–H3": 1.5, "Si1–H4": 1.5, "Si1–Si5": 2.37, "Si5–H6": 1.64, "Si5–Si8": 2.35, "Si8–H9": 1.54, "Si8–H10": 1.53, "Si8–H11": 1.5}, "bader_charge_e": -1.26, "bader_charges_e": {"Si1": 1.84, "Si5": 0.57, "Si8": 1.54}, "work_function_eV": {"clean": 2.93, "with_it": 3.79}, "d_band_centre_of_the_bonded_atoms_when_clean_eV": 1.38, "largest_move_of_a_slab_atom_Å": 0.18, "wavenumbers_cm-1": "429i 56 59 81 103 116 149 183 189 370 396 416 454 475 505 548 587 661 737 841 911 918 963 968 1045 1139 1433 1876 1919 2087 2108 2121 2125", "structure_Å": "Si1 0.00 0.00 4.17; H2 -0.87 1.21 4.02; H3 0.83 0.20 5.40; H4 -0.90 -1.17 4.43; Si5 1.19 -0.35 2.15; H6 1.94 1.10 2.20; H7 0.69 -2.20 1.42; Si8 3.05 -1.71 2.63; H9 4.44 -1.25 2.13; H10 2.91 -3.15 2.14; H11 3.43 -1.96 4.06; Sc(s) 1.86 1.43 0.11; Sc(s) -0.45 -1.20 0.12; Sc(s) 4.83 -1.19 0.04; Sc(s) 2.29 -3.80 0.13"}}, "doubts": ["Some of these results are doubtful; see the notes after them."], "notes_on_the_results": {"doubts": ["On PET-MAD the molecule broke as it landed in 23 of 112 tries, so it probably also has a faster way to split than this one."]}, "run_times": ["a search for a fragment's poses with the learned potential PET-MAD (75 atoms): 835 s on 16 vCPUs (Intel Xeon).", "a search for a step's saddles with the learned potential PET-MAD (75 atoms): 744 s on 16 vCPUs (Intel Xeon).", "rev-vdW-DF2 search for a saddle and its ends in our DFT code, with the learned potential PET-MAD choosing the steps, 2 runs (75 atoms): 485 to 10,299 s each on 16 vCPUs (Intel Xeon).", "rev-vdW-DF2 relaxation of a slab in our DFT code (64 atoms): 66 s on 16 vCPUs (Intel Xeon).", "rev-vdW-DF2 single point on a slab in our DFT code, with a search for lower electronic states, 3 runs (64 to 75 atoms): 26 to 686 s each on 16 vCPUs (AMD EPYC, Intel Xeon).", "r²SCAN+rVV10 single point on a slab in our DFT code, with a search for lower electronic states, 2 runs (64 to 75 atoms): 99 to 245 s each on 16 vCPUs (AMD EPYC, Intel Xeon).", "optB88-vdW single point on a slab in our DFT code, with a search for lower electronic states, 2 runs (64 to 75 atoms): 34 to 41 s each on 16 vCPUs (AMD EPYC).", "RPBE single point on a slab in our DFT code, with a search for lower electronic states, 2 runs (64 to 75 atoms): 28 to 48 s each on 16 vCPUs (AMD EPYC, Intel Xeon).", "searches for saddles and their ends with a learned potential, and not DFT (75 atoms): 22 s on one shared H100.", "rev-vdW-DF2 force constants of an adsorbate by finite differences in our DFT code, 2 runs (75 atoms): 588 to 1,310 s each on 16 vCPUs (Intel Xeon)."]}